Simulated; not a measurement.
{"formula": "YCu6O8", "space_group": "Fm-3m", "property": "dilute substitutional solute", "of": {"solute": "Cr"}, "method": {"name": "r²SCAN supercell, relaxed in a fixed cell and corrected for its strain", "program": "dft", "known_error": "In pure non-magnetic metals, plain r²SCAN missed 22 measured heats of solution by 0.13 eV on average and up to 0.5, 32 changes of volume by 0.6 Å³ and up to 3.8, with transition metals' the worst, and 18 bindings with a vacancy by 0.07 eV and up to 0.2, and all three heats at saturation were 0.3 to 0.7 eV too high; no compound was checked; no magnet was checked in this functional."}, "notes": ["One atom of Cr took the place of one of Y or Cu or O in a ferrimagnetic supercell of 90 atoms that repeats every 11.3 Å, and the atoms were relaxed in the fixed cell. Each of five unlike sites was calculated.", "The remaining notes are on the crystal's structure and ground state.", "Without a U, r²SCAN can turn an insulating oxide or halide with moments into a metal.", "r²SCAN can give a metal moments that are too large, or that the real one lacks, and can choose the wrong order."], "caution": "Some of these results are doubtful; see the notes after them.", "values": {"replaces": "Y", "heat_of_solution_from_its_element_eV": -3.93, "chemical_potential_of_the_replaced_atom_for_that_heat_from_its_element_eV": -8.09, "heat_of_solution_at_saturation_eV": 0.74, "change_of_volume_Å3_per_solute_atom": -14.6, "solute_moment_μB": 2.1}, "structure": {"cell": {"a": 9.224}, "sites": [["Y", "4a", 0, 0, 0], ["Cu", "24d", 0, 0.25, 0.25], ["O", "32f", 0.1444, 0.1444, 0.1444]], "relaxed_in": "r²SCAN", "starting_structure": "a calculated one, made by putting other elements into a structure from the Materials Project or the Crystallography Open Database and relaxing it with the learned potential PET-OMat"}, "ground_state": {"method": "r²SCAN", "program": "dft", "energy_above_hull_meV_per_atom": 57, "magnetic_order": "ferrimagnetic"}, "notes_on_the_results": {"notes": ["Its heat of solution on Y is −3.93 eV, counted from antiferromagnetic bcc Cr (space group Im-3m), so dissolving it gives off heat. By these energies the host lies above a mixture of other phases, and so can't grow in equilibrium. The conditions that those would set stand in for its growth, and of them the one that favours the solute most is taken, with a chemical potential, counted from the element at 0 K, of −8.09 eV for Y, in equilibrium with O₂ gas at 1000 K and 1 bar, solid CuO from the Materials Project and solid YCu₂O₄ from the Materials Project. The heat would be −3.00 eV on Cu, −2.91 eV on Cu, 0.58 eV on O and 0.59 eV on O, in the growth that favours each. So those differences needn't be site preferences. The Cr prefers the site of Y to that of Cu by 0.93 eV where the host is grown poorest in Y or Cu, and the site of Y to that of Cu by 0.81 eV where it is poorest in O. At saturation the heat on Y is 0.74 eV, with chemical potentials, counted from the elements at 0 K, of −4.67 eV for Cr and −8.09 eV for Y, in equilibrium with O₂ gas at 1000 K and 1 bar, solid CuO from the Materials Project, solid YCu₂O₄ from the Materials Project and solid YCrO₃ from the Materials Project. The higher the heat at saturation, the less dissolves. The host lies 57 meV per atom above its competing phases of other formulas, and is taken as level with them for the chemical potentials, which is a convention: setting them by the host and some of those phases could move a heat by many times that much. r²SCAN puts the magnetic metal Cr too low in energy beside many of its compounds, so a heat that is counted from it may be some tenths of an eV too high, above all where the solute loses its moment.", "With the Cr on Y, relaxing moves the nearest atoms: 8 O by 0.19 Å inwards. The Cr stays on the site, and as nearest neighbours has 8 O at 2.12 Å. By the cell's stress and the host's bulk modulus, each atom of Cr would shrink the crystal by 14.6 Å³, or 111% of a mean atom's volume. For the fixed cell's strain, 0.05 eV has been taken off its energy there. For a large misfit, larger cells changed the heats by up to 0.2 eV in our three tests, and may change them by more. The Cr has a moment of 2.12 μB, along the host's. It changes the crystal's net moment by +1.52 μB.", "On Cu the Cr would change the volume by +2.7 Å³, has a moment of 2.42 μB against the host's, and has 4 O at 1.90 Å. On Cu it would change the volume by +3.2 Å³, has a moment of 2.27 μB against the host's, and has 4 O at 1.88 Å. On O it would change the volume by +22.2 Å³, ends 1.10 Å off the site, has a moment of 2.16 μB against the host's, and has 3 O at 1.86 Å. On O it would change the volume by +22.0 Å³, ends 1.10 Å off the site, has a moment of 2.18 μB against the host's, and has 3 O at 1.87 Å.", "No site between the atoms was calculated. Each cell was relaxed again after the Cr had been pushed 0.3 Å off its place, so that no symmetry could hold it. That gained no more than 0.02 eV. A lower form may still have been missed. Zero-point motion and the entropy of vibrations are left out.", "Only the neutral solute was calculated. The host's bands only touch or overlap slightly, so the real crystal may have a gap, and a charged solute may then cost less.", "The remaining notes are on the crystal's structure and ground state.", "In its magnetic order, a distortion strains the crystal by up to 0.5% and shifts atoms by up to 0.02 Å, which is averaged out in the structure that is given."]}, "run_times": {"this_property": ["Choice of a supercell: 2 s on 16 vCPUs (AMD EPYC).", "r²SCAN single point, 18 runs (spin-polarised): from 41 s (15 atoms, 750 k-points) to 22 min (90 atoms, 5×5×5 k-mesh) on 16 vCPUs, summing to 1.8 h.", "r²SCAN relaxation in a fixed cell, 18 runs (90 atoms, 18 k-points, spin-polarised): from 98 s (4 steps) to 16 min (13 steps) on 16 vCPUs, summing to 1.9 h.", "Together these used 59 vCPU-hours.", "Its runs, timed or not, include those on the perfect crystal, but not any shared ones behind its elements' energies and its competing phases."]}}